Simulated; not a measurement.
{"property": "adsorption energy", "adsorbate": "NH3", "adsorbate_name": "ammonia", "adsorbate_formula": "H3N", "surface": "bare hexagonal La₂O₃(0001)", "series": ["Adsorption of the hydrides of C, N, O and F on bare hexagonal La₂O₃(0001), changing the element", "Adsorption of the hydrides of group 15 on bare hexagonal La₂O₃(0001), changing the element", "Adsorption of NHx on bare hexagonal La₂O₃(0001), changing the number of H", "Adsorption of NH3 on bare oxides, changing the oxide", "Adsorption of NH3 on hexagonal La₂O₃(0001), changing how the surface is ended"], "definition": "The energy of the slab with one adsorbate, less those of the relaxed clean slab and the free adsorbate, so that a negative one means binding. It has no zero-point, thermal or spin–orbit term.", "method": "Plane-wave PAW DFT, with a dipole correction and Gaussian smearing of 0.01 eV, extrapolated to none. r²SCAN+rVV10 relaxed the slabs at a cutoff of 570 eV with the Γ point. rev-vdW-DF2, RPBE-D3, HSE06-D3 and ωB97M-V are self-consistent single points on those structures, at 510 eV (570 for ωB97M-V). D3 is the dftd3 library's, with zero damping for RPBE and Becke–Johnson damping for HSE06. The free adsorbate is in a box, at Γ. The DFT code's cutoffs are the middle of a smooth edge, and its single points have its search for lower electronic states. The slab's runs have no spin, and that with the adsorbate was tested for a magnetic state.", "slab": "The slab was cut from the bulk crystal, with 2 layers of five planes, of which the lowest is held. Its back is bare and relaxed. Its cell has 54 O and 36 La, and one adsorbate on one side, which is 0.83 per nm².", "search": "The learned potential PET-MAD with D3 proposed poses from 80 starts and 48 further moves. DFT took a few steps in 10 trials, and went on to relax 5. The search was for the whole molecule, and didn't look for its reactions, whose products may lie much lower. Starts were put in contact, so a barrier may lie between the gas and a structure here.", "known_errors": "Against 25 measured energies of small molecules on bare MgO, TiO₂ and ZnO, r²SCAN+rVV10 passed our check. It missed them by 0.12 eV on average (20% of their mean), always binding too strongly, and changes between like cases by 0.08 eV (23%). The other methods' errors in the energies were 9% in rev-vdW-DF2, 17% in RPBE-D3, 24% in HSE06-D3 and 19% in ωB97M-V. In 76 adsorptions of molecules on silicon and, less often, its oxide and nitride, mostly weak ones, the mean differences from our values corrected to CCSD(T) were 8% (0.05 eV) for r²SCAN+rVV10, 10% for rev-vdW-DF2, 12% for ωB97M-V, 15% for RPBE-D3 and 17% for HSE06-D3. In 70 random cases, two searches that were at least as thorough as this one differed by over 0.05 eV in five (by up to 1.2 eV, or about 50%), and in a sixth only one of them found a minimum with the molecule whole. So a lower structure is missed in a few per cent or more. In 25 cases, 1.3 to 2 times the area moved the energy by 0.02 eV on average (1%), and 0.19 at most. In 27 cases on nine crystalline faces, a slab half as thick again moved it by 0.01 eV on average (1%) and 0.08 at most, but on rutile TiO₂(110) the thickness moved it by up to 0.3 eV (12%).", "adsorption_energy_eV": {"r²SCAN+rVV10": -0.68, "rev-vdW-DF2": -0.62, "RPBE-D3": -0.56, "HSE06-D3": -0.7, "ωB97M-V": -0.69}, "agreement": "The 5 functionals agree on the sign. They span 0.14 eV, or 21% of r²SCAN+rVV10's value.", "log10_of_the_desorption_rate_per_s": {"about": "Only an estimate, which takes the binding energy for the barrier. Its prefactor of 1e15 per second is assumed, and could be off by two or three powers of ten. Each 0.1 eV of error in the energy is about another, and r²SCAN+rVV10 mostly binds too strongly, so the true rate is probably higher, and may lie outside the range. A reaction may come first.", "150 °C": {"r²SCAN+rVV10": 7, "range_over_the_functionals": [7, 8]}, "300 °C": {"r²SCAN+rVV10": 9, "range_over_the_functionals": [9, 10]}}, "in_r²SCAN+rVV10": {"geometry": {"about": "A bond here is a distance within 0.4 Å of the sum of two covalent radii, or 0.3 Å with H.", "binding": "Its N is bonded to 1 La of the surface.", "bonds_to_the_surface": {"adsorbate N (which had bonds to 3 H) to surface La (which had bonds to 6 O)": {"ang": [2.71], "bond_index_ICOBI": [0.32]}}, "height_of_its_lowest_N_over_the_outermost_O_ang": 2.17, "its_most_changed_bonds_free_and_adsorbed_ang": {"N–H": [[1.013, 1.013], [1.013, 1.013], [1.013, 1.013]]}, "angles_free_and_adsorbed_deg": {"at its bonded N": [[106.4, 106.5, 106.5], [108.6, 108.6, 108.6]]}, "largest_move_in_the_slab_but_for_H_ang": {"La": 0.07}, "shortest_distance_to_its_periodic_images_ang": 10.14}, "parts_of_the_energy_eV": {"straining_the_slab": 0.04, "straining_the_adsorbate": 0.01, "joining_the_two_in_those_shapes": -0.73}, "rVV10's_term_within_the_whole_eV": -0.11, "bader_charges_e": {"net_on_the_adsorbate's_atoms": 0.04, "at_its_closest_bonds_before_and_after": {"adsorbate N (which had bonds to 3 H)": [-1.05, -1.11], "surface La (which had bonds to 6 O)": [2.09, 2.1]}}, "dipole_of_the_free_adsorbate_debye": 1.5, "shift_of_the_vacuum_level_on_adsorption_eV": -0.52, "vibrations": {"about": "Harmonic and unscaled. The slab is fixed. Modes against the surface are rough, and those under 100 cm⁻¹ aren't listed.", "free_per_cm": [3594, 3594, 3467, 1668, 1667, 1039], "adsorbed_per_cm": [3597, 3596, 3459, 1654, 1652, 1047, 342, 340, 222, 114], "change_of_zero_point_energy_on_adsorption_eV": 0.07}, "structure": {"about": "In Å, from the slab's nearest atom, with z along the outward normal.", "cell_ang": [[11.786, 0.0, 0.0], [-5.893, 10.207, 0.0], [0.0, 0.0, 27.0]], "adsorbate": ["N 0.01 -0.01 2.71", "H 0.84 0.46 3.06", "H -0.80 0.46 3.09", "H 0.02 -0.97 3.05"], "nearest_atoms_of_the_slab": ["La 0.00 0.00 0.00", "O 0.00 -2.31 0.53", "O 2.00 1.15 0.53", "O -2.00 1.15 0.53", "La 1.97 -3.41 -0.08", "La 3.94 -0.01 -0.08", "La -1.97 -3.41 -0.08", "La 1.96 3.41 -0.08", "La -3.94 -0.01 -0.08", "La -1.96 3.41 -0.08"]}}, "orbital_levels_from_the_vacuum_eV": {"about": "A thin slab's edges differ from a thick crystal's, and may be those of either face. An empty level within 1.2 eV of the vacuum is left out.", "r²SCAN+rVV10": {"clean_slab_over_the_whole_zone": {"highest_filled": -5.74, "lowest_empty": -1.34}, "free_adsorbate": {"highest_filled": -6.49}, "clean_slab_on_the_mesh": {"highest_filled": -5.81, "lowest_empty": -1.34}, "with_the_adsorbate_on_the_mesh": {"highest_filled": -5.28, "shares_of_those_on_the_adsorbate": [0.0]}}, "HSE06": {"clean_slab_over_the_whole_zone": {"highest_filled": -6.36}, "free_adsorbate": {"highest_filled": -7.36}, "clean_slab_on_the_mesh": {"highest_filled": -6.44}, "with_the_adsorbate_on_the_mesh": {"highest_filled": -5.92, "shares_of_those_on_the_adsorbate": [0.01]}}}, "runs_below": "They are those on the slab with its adsorbate, and any that ran out of memory. The references' had like inputs, and are left out with their warnings. The first steps were stopped after six on purpose, which the DFT code can call a failure.", "run_times": ["search for poses with the learned potential PET-MAD-S 1.6.0 and D3 (94 atoms): 1,001 s on 16 vCPUs (AMD EPYC).", "r²SCAN+rVV10 first steps from several poses in the DFT code, 3 runs (94 atoms): 173 to 444 s each on 8 vCPUs (AMD EPYC).", "r²SCAN+rVV10 relaxation, 4 runs (94 atoms): 51 to 199 s each on 8 vCPUs (AMD EPYC).", "r²SCAN+rVV10 forces at displaced structures, for vibrations, in the DFT code (94 atoms): 793 s on 8 vCPUs (AMD EPYC).", "r²SCAN+rVV10 single point, 2 runs (94 atoms): 151 to 289 s each on 8 vCPUs (AMD EPYC).", "rev-vdW-DF2 and RPBE single points (94 atoms): 42 s on 8 vCPUs (AMD EPYC).", "HSE06 single point (94 atoms): 12 s on one H200.", "ωB97M-V single point (94 atoms): 20 s on one H200."]}